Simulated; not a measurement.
{"film": "amorphous InGaZnO₄ (cooled at 270 K/ps)", "defect": "one added H", "method": "Plane-wave PAW DFT in VASP 6.6.1, with the potentials In_d, Ga_d_GW, Zn, O and H, at 450 eV, in a periodic amorphous cell of about 72 metal atoms, made self-consistent at the one k-point (¼, ¼, ¼). Each run begins with a rough one in PBEsol, which in a charged cell gives a BRMIX warning, as it starts from neutral atoms. Every run is a single point at a structure that r²SCAN relaxed in our DFT code, in a cell that a learned potential had quenched. A defect's structure is a minimum from a search about one site. It needn't be the lowest there, nor its charge the stable one. The cell has one defect for about 100 O, and a uniform background cancels any charge. Its O are matched to the perfect film's by the least movement, which also names any vacant site, and a distance from the defect is from the nearest of that site and its H. r²SCAN and LAK are meta-GGAs, and HSE06 is a screened hybrid. A quadrupole coupling, as NMR sees it, is C_Q = eQV_zz/h, where V_zz is the largest principal value in size of the electric field gradient at the nucleus, with the atoms at rest and no spin. η is that tensor's asymmetry, from 0 to 1, and near 1 the sign of C_Q means little. Q is 2.85783 for ²H, −25.58 for ¹⁷O, 772 for ¹¹⁵In, 107 for ⁷¹Ga and 122 for ⁶⁷Zn, in mb (Pyykkö, Mol. Phys. 116, 1328, 2018), the last good to 8%. The cores are frozen, so their polarisation is left out. The atoms described are any H, any hydroxyl's O, the nearest metal to any H on metal and, where electrons are trapped, the nearby metal or pair of metals whose spheres gain most s electrons in r²SCAN. Beside an H, those must also match the metals that hold the electrons in our DFT code. If that leaves no O or no metal, the most changed one is added, which is that within 4 Å whose 1s level the defect moves most, up or down. In, Ga and Zn count as bonded to O within 2.65, 2.35 and 2.5 Å, and to H within 2.45, 2.2 and 2.25, and H to O within 1.3.", "film's_making": "The film is modelled by 8 cubic, periodic and stoichiometric cells of 168 atoms, with no surface and no hydrogen of their own. A learned potential cooled each from a melt, at 270 K/ps from 1,900 to 700 K, at no pressure. r²SCAN relaxed the cells to zero pressure, though a cube keeps a shear stress of about 1 GPa, and aged them: it put a vacancy (neutral, and +2) or a proton at each O, or a hydride beside each metal atom, relaxed, undid that and relaxed again, and kept any form that was over 0.04 eV lower with no O–O or metal–metal bond. A wider search can still find lower ones. A sputtered or ALD film isn't made so, and its structure may differ.", "known_errors": "Against PySCF's r²SCAN with all electrons in 11 small molecules, the gradients at In, Ga and Zn were on average 10 to 12% too small with the usual potentials, and 2 to 4% with semicore ones, which free the next s and p shells. With either they were about 4% too small at O, and 3% too large at H. In four cells of amorphous InGaZnO₄, semicore potentials raised In's by 10%, Ga's by 9% and Zn's by 4%. No value here is corrected for that. In five defects' cells with the usual potentials, a cutoff of 600 eV or four k-points moved an element's in r²SCAN by under 1% on average. No larger cell was tried, and no second code has repeated a film.", "lab_check": "Against seven measured couplings of Zn, Ga and O in crystalline oxides and hydroxides, r²SCAN's median miss was 20%, which misses our bar of 15%, LAK's 20% and HSE06's 18%. r²SCAN's were 20 to 26% too small at three Ga, 43% at the one Zn, and up to 17% too large at three O. With semicore potentials, which we tried afterwards, its median miss was 18%. We found none at In or H, or in a film.", "series": "Quadrupole couplings: added H atoms in amorphous InGaZnO₄ (cooled at 270 K/ps)", "cell": {"name": "cell 1, site 146", "atoms_with_no_defect": "In24 Ga24 Zn24 O96", "side_Å": 13.06, "film's_density_g/cm³": 5.75}, "charge": "−1", "hydrogen_is": "H on metal", "atoms_within_4_Å_of_the_defect_or_described_below,_by_their_numbers_in_this_cell,_xyz_in_Å": "H 168: 0.00 0.00 0.00; Ga 38: 0.05 1.54 0.31; Ga 34: -0.31 -0.79 -1.85; O 94: -1.16 -1.97 -0.68; O 92: 0.38 0.75 -2.46; In 0: -0.93 -2.02 1.39; O 157: 1.31 1.84 1.63; O 125: -1.44 2.18 1.22; O 153: 0.51 2.92 -0.86; O 143: -2.27 -0.55 2.05; O 159: 1.34 -1.72 -2.28; O 111: 1.10 -2.98 0.69; O 155: 0.30 -1.40 2.98; Zn 54: 1.98 -2.03 2.10; Zn 50: 2.22 0.04 -2.76; Zn 65: 2.33 -2.65 -0.81; O 137: -1.75 -1.22 -3.00; Zn 48: 0.08 2.63 -2.76; Zn 63: -0.05 2.84 2.59; O 146: 3.20 -0.49 2.10; Zn 70: 2.60 2.57 -1.34; O 101: 3.48 0.91 -1.57", "about_this_form": ["This form came from a search for H on metal, which usually isn't the lowest at this charge: in r²SCAN a hydroxyl beside a metal–metal bond is often lower."], "nuclei": [{"nucleus": "²H of atom 168", "is": "an H on metal", "neighbours_(and_how_many_O_each_metal_has)": "Ga at 1.57 Å (3 O), Ga at 2.03 Å (4 O); nearest O at 2.39 and 2.60 Å", "C_Q_MHz": {"r²SCAN": 0.076, "LAK": 0.08, "HSE06": 0.077}, "η": {"r²SCAN": 0.25, "LAK": 0.25, "HSE06": 0.26}}, {"nucleus": "¹⁷O of atom 92", "is": "the most changed O within 4 Å", "neighbours_(and_how_many_O_each_metal_has)": "Ga at 1.79 Å (4 O), Zn at 1.93 Å (4 O), Zn at 1.99 Å (4 O)", "from_the_defect_Å": 2.6, "in_the_perfect_film": "Ga at 1.78 Å (4 O), Ga at 1.85 Å (4 O), Zn at 2.09 Å (4 O)", "moved_from_there_Å": 0.99, "in_the_perfect_film_in_r²SCAN": {"C_Q_MHz": 4.86, "η": 0.34}, "C_Q_MHz": {"r²SCAN": 4.85, "LAK": 4.61, "HSE06": 4.98}, "η": {"r²SCAN": 0.69, "LAK": 0.67, "HSE06": 0.72}}, {"nucleus": "⁷¹Ga of atom 38", "is": "the nearest metal to an H on metal", "neighbours": "O at 1.85, 1.86 and 1.87 Å; H at 1.57 Å; nearest metal Zn at 2.63 Å", "from_the_defect_Å": 1.57, "in_the_perfect_film": "O at 1.83, 1.85, 1.85 and 1.85 Å; nearest metal Zn at 2.60 Å", "moved_from_there_Å": 0.46, "in_the_perfect_film_in_r²SCAN": {"C_Q_MHz": -15.0, "η": 0.58}, "C_Q_MHz": {"r²SCAN": -15.5, "LAK": -15.2, "HSE06": -15.7}, "η": {"r²SCAN": 0.19, "LAK": 0.19, "HSE06": 0.17}}], "other_atoms_within_4_Å": {"columns": "the atom (and its neighbours), its distance from the defect in Å, C_Q in MHz in the perfect film in r²SCAN, the same here in r²SCAN, LAK and HSE06, and η here in r²SCAN", "rows": ["Ga 34 (4 O and 1 H, was 4 O) 2.03 -19.3 -33.9 -34.1 -35.6 0.51", "O 94 (In2Ga) 2.39 6.17 5.76 5.36 6.01 0.41", "In 0 (5 O) 2.63 205 215 214 225 0.33", "O 157 (GaZn2) 2.78 5.31 5.25 4.95 5.42 0.73", "O 125 (InGaZn) 2.88 -5.73 -5.83 -5.40 -6.13 0.71", "O 153 (InGaZn2, was InGaZn) 3.09 4.25 2.33 2.05 2.46 0.58", "O 143 (InGaZn) 3.11 4.95 4.65 4.31 4.83 0.56", "O 159 (InGaZn2) 3.15 -2.38 -1.49 1.39 -1.62 0.92", "O 111 (In2Zn2) 3.25 3.26 -3.31 -3.19 -3.40 0.93", "O 155 (InGaZn) 3.31 -4.29 -4.30 -4.08 -4.50 0.67", "Zn 54 (4 O) 3.53 -21.4 -20.9 -21.2 -22.0 0.57", "Zn 50 (4 O) 3.54 28.3 16.4 16.7 16.6 0.64", "Zn 65 (4 O) 3.61 17.7 14.1 14.4 14.4 0.86", "O 137 (InGa2Zn) 3.69 -3.63 -3.04 -2.84 -3.18 0.36", "Zn 48 (4 O) 3.81 -26.5 -23.1 -23.3 -24.2 0.60", "Zn 63 (4 O) 3.85 20.9 18.7 19.1 19.1 0.81", "O 146 (InGaZn2) 3.86 2.65 2.48 2.31 2.52 0.60", "Zn 70 (4 O, was 3 O) 3.89 50.0 29.5 30.2 30.2 0.92", "O 101 (GaZn2) 3.92 4.81 4.85 4.47 5.05 0.76"]}, "run_times": ["r²SCAN ground state, with core levels and field gradients, in VASP, 2 runs (168 to 169 atoms): 616 to 793 s each on 16 vCPUs (AMD EPYC, Intel Xeon).", "LAK ground state, with core levels and field gradients, in VASP (169 atoms): 1,210 s on 16 vCPUs (AMD EPYC).", "HSE06 ground state, with core levels and field gradients, in VASP (169 atoms): 4,127 s on 16 vCPUs (AMD EPYC)."]}